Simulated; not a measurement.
{"subject": "Diffusion of one Co adatom on Ru(0001) under 1.5% of biaxial compression", "series": ["Adatoms on Ru(0001) under 1.5% of biaxial compression, in which the adatom changes", "Co adatoms on Ru(0001), under strain, in which the biaxial strain changes"], "substrate": "The cell has Ru₆₄ and one adatom, in 10.62 × 10.62 Å at 60°, and is 21.9 Å high. It was cut from the hcp crystal (a = 2.697 Å in r²SCAN+rVV10, and r²SCAN+rVV10's c/a of 1.577), with close-packed rows along x, and its lowest 32 atoms are held. The clean slab was relaxed in each semilocal method, also from one random shake, which found nothing lower by over 0.02 eV. No other reconstruction was tried, whatever the real face does.", "method": {"r²SCAN+rVV10": "Plane-wave PAW in the DFT code, with a cutoff of 510 eV (the middle of a smooth one), 3 × 3 k-points centred on Γ, Gaussian smearing of 0.15 eV extrapolated to zero, and a dipole correction. Spin is collinear, with a free moment. Each site and saddle is converged to 0.03 eV/Å on DFT's own forces, and each saddle's DFT curvature along its path is negative or nearly zero, unless a doubt says otherwise. Forces had an SCF tolerance of 1e-6 eV an atom, which is looser than the default. Each energy had the default, and the program's search for lower electronic states.", "PBEsol": "Converged in the same way at its own lattice constant (-0.2%), with a cutoff of 420 eV. Its points began at r²SCAN+rVV10's, and it had no search of its own for other sites or paths.", "RPBE": "Converged in the same way at its own lattice constant (+1.4%), with a cutoff of 420 eV. Its points began at r²SCAN+rVV10's, and it had no search of its own for other sites or paths.", "search": "The learned potential PET-OMat-S v1.0.0, corrected to this case's 14 r²SCAN+rVV10 points, proposed the structures. From 6 unlike places it found 2 sites and traced 2 paths between sites, and 4 exchanges with one surface atom, of which DFT followed the lowest if it came within about 0.6 eV of the hops. Every energy here is DFT's, but which sites a saddle joins, and the stability of each point in other directions, rest on that corrected potential. An exchange that DFT didn't follow can still end far below the adatom's lowest site.", "left_out": "The energies have no zero-point or thermal part, and no spin–orbit coupling. The cell is neutral, and the surface has no defects but those named."}, "known_errors": ["No measurement on a strained, capped, alloyed or partly covered metal was compared. Against 87 measured barriers on flat faces, mostly of metals, r²SCAN+rVV10's median error is 26% (0.08 eV), more often too high than too low, which misses our mark of 20%. Between cases that share an adatom or a substrate and differ by over 0.1 eV, it has the right order in 169 of 186 pairs, with a mean error of 47% of the mean difference. The measurements have errors too, and those of different laboratories sometimes differ severalfold. On the 67 that all three have, the median errors are 25% in r²SCAN+rVV10, 26% in PBEsol and 19% in RPBE.", "Against 26 measured adsorption energies of metal atoms, nearly all on metals, r²SCAN+rVV10's median error is 26% (0.53 eV; always guessing the measured median gives 15%), and it binds too strongly in 21. That misses our mark of 10%.", "A harder search from other starts, begun on another potential, was made for 24 random cases of this sort. It changed none of 31 barriers by over 0.03 eV, and 2 more had a value in only one of the searches. Rearranged structures are only met by chance, and it met one over 0.1 eV below the usual search's lowest in 1 of those cases. In one its lowest site was 1.6 eV (20%) higher.", "In 15 random cases on flat metals, two more layers with a finer k-mesh and more vacuum changed barriers by a mean of 0.01 eV (2% of their mean size) and at most 0.03 eV, and adsorption energies by a mean of 0.04 eV (1% or less of their mean size) and at most 0.14 eV. In 1 case the larger cell gave no barrier. In one more the two cells' lowest sites were unlike structures, 2.8 eV apart.", "In 11 random cases on flat metals, a wider cell changed barriers by a mean of 0.01 eV (3% of their mean size) and at most 0.07 eV, and adsorption energies by a mean of 0.04 eV (1% of their mean size) and at most 0.11 eV. In one more the two cells' lowest sites were unlike structures, 1.1 eV apart."], "meanings": "An adsorption energy is from the clean slab and the free atom, and is negative where the atom binds. A barrier for hopping is the highest saddle on the lowest route that was found from the adatom's lowest site to a copy of it, less that site's energy. A structure counts as rearranged, and not as a site, if an atom of the slab has left its place, or if the adatom lies over 2 Å below where it would touch the slab from above (by covalent radii).", "energies_eV": {"barrier for hopping, in the easiest direction": {"r²SCAN+rVV10": 0.165, "PBEsol": 0.288, "RPBE": 0.225}, "adsorption energy": {"r²SCAN+rVV10": -3.973, "PBEsol": -4.718, "RPBE": -3.481}}, "agreement_between_methods": ["The barrier for hopping spans 0.123 eV among these 3 methods, or 54% of their mean size.", "The adsorption energy spans 1.237 eV among these 3 methods, or 30% of their mean size.", "They agree on the sign of each energy that more than one of them gives."], "rates_per_second": {"about": "At 25, 100, 250 and 400 °C, for crossing one copy of that saddle from the site that its barrier counts from, by transition-state theory with no tunnelling or recrossing. Every method takes r²SCAN+rVV10's prefactors, which treat the adatom alone, on a held slab, as a quantum harmonic oscillator. The prefactors haven't been checked against measurements, and an error of 0.1 eV in a barrier changes a rate 49-fold at 25 °C and 5.6-fold at 400 °C.", "hopping, in the easiest direction": {"prefactor": "2.5e12, 2.5e12, 2.5e12, 2.5e12 (from vibrations of 3.0, 3.0 and 5.9 THz at the site, and 3.5 and 6.1 THz across the saddle)", "note": "The barrier is under 3 kT from 400 °C in r²SCAN+rVV10. The motion is then no longer by separate hops, and the rate is only a scale.", "r²SCAN+rVV10": "4.1e9, 1.5e10, 6.4e10, 1.5e11", "PBEsol": "3.4e7, 3.2e8, 4.2e9, 1.7e10", "RPBE": "3.9e8, 2.3e9, 1.7e10, 5.2e10", "fastest_over_slowest": "1.2e2, 46, 15, 8.3"}}, "routes_in_r²SCAN+rVV10": {"barrier for hopping, in the easiest direction": "Routes of this height span the whole plane. On the corrected potential one of them has 2 moves, of 1.5 and 1.5 Å, and advances by (1.3, 2.3) Å."}, "sites_and_saddles_in_r²SCAN+rVV10": {"lowest site": {"place": "an hcp hollow (above an atom of the second layer)", "nearest_neighbours_A": "3 Ru at 2.43", "height_over_the_clean_slab's_outermost_atom_A": 1.86, "most_displaced_atom_of_the_slab": "Ru, by 0.07 Å", "adatom's_Bader_charge_e": 0.24, "adatom's_Hirshfeld_moment_muB": 2.16, "cell's_moment_muB": 2.54, "change_in_the_work_function_eV": -0.49, "atoms_around_the_adatom_A": "Co 0.00 0.00 0.00; Ru 1.38 -0.80 -1.83; Ru 0.00 1.60 -1.83; Ru -1.38 -0.80 -1.83; Ru 0.00 -3.07 -1.85; Ru 2.66 1.53 -1.85; Ru -2.66 1.53 -1.85; Ru 0.00 0.00 -3.94"}, "saddle of the hop": {"energy_over_the_lowest_site_eV": 0.165, "place": "a bridge", "nearest_neighbours_A": "1 Ru at 2.38, 1 Ru at 2.39", "height_over_the_clean_slab's_outermost_atom_A": 1.94, "most_displaced_atom_of_the_slab": "Ru, by 0.06 Å", "adatom's_Bader_charge_e": 0.25, "adatom's_Hirshfeld_moment_muB": 2.2, "cell's_moment_muB": 2.48, "change_in_the_work_function_eV": -0.55, "adatom's_rough_share_of_the_motion_along_the_path": 0.98, "atoms_around_the_adatom_A": "Co 0.00 0.00 0.00; Ru -0.81 1.13 -1.93; Ru 0.58 -1.27 -1.94; Ru 1.86 1.07 -1.89; Ru -2.10 -1.22 -1.91; Ru 0.54 3.38 -1.93; Ru 3.20 -1.22 -1.93; Ru -3.45 1.08 -1.94; Ru -0.79 -3.53 -1.94; Ru -0.79 -0.46 -4.03"}, "other site 1": {"energy_over_the_lowest_site_eV": 0.103, "place": "an fcc hollow (above no atom of the second layer)", "nearest_neighbours_A": "3 Ru at 2.47", "height_over_the_clean_slab's_outermost_atom_A": 1.94, "most_displaced_atom_of_the_slab": "Ru, by 0.03 Å", "adatom's_Bader_charge_e": 0.26, "adatom's_Hirshfeld_moment_muB": 2.15, "cell's_moment_muB": 2.06, "change_in_the_work_function_eV": -0.53, "atoms_around_the_adatom_A": "Co 0.00 0.00 0.00; Ru 0.00 -1.56 -1.92; Ru 1.35 0.78 -1.92; Ru -1.35 0.78 -1.92; Ru -2.65 -1.53 -1.93; Ru 2.65 -1.53 -1.93; Ru 0.00 3.07 -1.93"}}, "clean_surface": {"work_function_eV": {"r²SCAN+rVV10": 5.23, "PBEsol": 5.25, "RPBE": 4.91}, "top_layer's_d_band_centre_from_the_Fermi_level_eV": {"r²SCAN+rVV10": {"Ru": -1.63}}}, "free_atom": {"moment_muB": {"r²SCAN+rVV10": 3.0, "PBEsol": 3.0, "RPBE": 3.0}}, "run_times": ["r²SCAN+rVV10 relaxation of a bulk metal in the DFT code (2 atoms): 12 s on 8 vCPUs (AMD EPYC).", "r²SCAN+rVV10 relaxation of a clean slab (64 atoms): 849 s on 16 vCPUs (AMD EPYC).", "search for sites and paths on the learned potential PET-OMat-S v1.0.0 (65 atoms): 138 s on 8 vCPUs (AMD EPYC).", "r²SCAN+rVV10 single points that steer the search in the DFT code, 3 runs (65 atoms): 307 to 766 s each on 16 vCPUs (Intel Xeon, Intel Xeon 6975P-C).", "search for sites and paths on the learned potential PET-OMat-S v1.0.0, corrected to the DFT points so far, 2 runs (65 atoms): 137 to 146 s each on 8 vCPUs (AMD EPYC).", "r²SCAN+rVV10 points that settle a minimum, and its search for lower states, in the DFT code, 2 runs (65 atoms): 1,381 to 1,989 s each on 16 vCPUs (AMD EPYC, Intel Xeon).", "r²SCAN+rVV10 points that settle a saddle, and its search for lower states, in the DFT code (65 atoms): 2,285 s on 16 vCPUs (AMD EPYC).", "r²SCAN+rVV10 single point of a clean slab, with the search for lower states, in the DFT code (64 atoms): 1,737 s on 16 vCPUs (Intel Xeon 6975P-C).", "r²SCAN+rVV10 states of a free atom in the DFT code (1 atoms): 152 s on 8 vCPUs (AMD EPYC).", "r²SCAN+rVV10 single points for the adatom's vibrations in the DFT code, 2 runs (65 atoms): 1,080 to 1,249 s each on 16 vCPUs (AMD EPYC, Intel Xeon).", "PBEsol relaxation of a bulk metal in the DFT code (2 atoms): 8 s on 8 vCPUs (AMD EPYC).", "PBEsol relaxation of a clean slab, 2 runs (64 atoms): 26 to 295 s each on 16 vCPUs (AMD EPYC).", "PBEsol single point of a clean slab, with the search for lower states, in the DFT code (64 atoms): 287 s on 16 vCPUs (AMD EPYC).", "PBEsol states of a free atom in the DFT code (1 atoms): 26 s on 8 vCPUs (AMD EPYC).", "PBEsol points that settle a minimum, and its search for lower states, in the DFT code, 2 runs (65 atoms): 257 to 671 s each on 16 vCPUs (AMD EPYC, Intel Xeon).", "PBEsol points that settle a saddle, and its search for lower states, in the DFT code (65 atoms): 520 s on 16 vCPUs (Intel Xeon).", "RPBE relaxation of a bulk metal in the DFT code (2 atoms): 8 s on 8 vCPUs (AMD EPYC).", "RPBE relaxation of a clean slab, 2 runs (64 atoms): 19 to 280 s each on 16 vCPUs (AMD EPYC).", "RPBE single point of a clean slab, with the search for lower states, in the DFT code (64 atoms): 216 s on 16 vCPUs (AMD EPYC).", "RPBE states of a free atom in the DFT code (1 atoms): 30 s on 8 vCPUs (AMD EPYC).", "RPBE points that settle a minimum, and its search for lower states, in the DFT code, 2 runs (65 atoms): 562 to 821 s each on 16 vCPUs (Intel Xeon).", "RPBE points that settle a saddle, and its search for lower states, in the DFT code (65 atoms): 357 s on 16 vCPUs (AMD EPYC)."]}